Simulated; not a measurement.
{"formula": "NbV5Fe6", "space_group": "Cmmm", "property": "relaxed structure and formation energy", "method": {"name": "r²SCAN", "program": "dft", "known_error": "On magnetic metals in our tests, it missed measured formation enthalpies by 0.08 eV per atom and volumes by 2% on average. Its competing phases and elements may have used any of our builds. Put on one zero, their energies agreed within 0.13 meV per atom in nine of ten, but about one magnetic run in fifty ended in another state."}, "notes": ["A learned potential took the relaxation's first steps, and DFT finished it. No distortion of lower symmetry was looked for, except any that an order of spins or orbitals brings, so the crystal may be unstable against one.", "The hull is built from a list of measured and predicted phases of these elements, in the same method. Most of those were relaxed by a learned potential and then loosely by DFT, which in a few left the potential's cell as it was.", "In our tests the cohesive energies of 22 transition metals missed by 0.4 eV per atom on average, and a compound carries its elements' errors in proportion.", "The states at the Fermi level are averaged over about 0.1 eV.", "A label such as V1 counts that element's sites, in the structure's order.", "The formation energy is relative to bcc Nb, bcc V and ferromagnetic bcc Fe.", "Our list of phases has no other structure of this formula, so none was compared.", "r²SCAN puts the magnetic metals Cr, Fe and Co too low in energy beside many of their compounds, so one that has been made can seem unstable, most of all where that element is among its competing phases. In our tests, the formation energies of CoSb, Co₂P, Zr₂Co, HfCo₂, FeGe, FeSi and Cr₃Si lay about 0.1 to 0.2 eV per atom above measured ones, but those of Pt's alloys with Cr or Fe (CrPt₃, FePt, FePt₃ and Fe₃Pt) lay about as far below.", "r²SCAN can give a metal moments that are too large, or that the real one lacks, and can choose the wrong order."], "values": {"formation_energy_eV_per_atom": -0.019, "energy_above_hull_meV_per_atom": 92, "cohesive_energy_eV_per_atom": 4.83, "band_gap_eV": 0.0, "states_at_fermi_level_per_eV_per_atom": 0.8, "unenhanced_sommerfeld_coefficient_mJ_per_K2_per_mol_of_atoms": 1.88, "density_g_per_cm3": 7.24, "volume_Å3_per_atom": 13.05, "magnetic_order": "ferrimagnetic", "kind_of_order_is_decided_in_this_method": true, "net_moment_μB_per_formula_unit": 5.29, "dimensions_of_bonding": 3, "is_polar": false, "nearest_neighbours_Å": {"V–Fe": 2.52, "Nb–Fe": 2.6}, "neighbours": {"Nb": "8 Fe (4 at 2.60 and 4 at 2.62 Å) and 6 V (2 at 2.97 and 4 at 2.98 Å)", "V1": "8 Fe (4 at 2.53 and 4 at 2.59 Å), 4 V at 2.96 Å and 2 Nb at 2.97 Å", "V2": "8 Fe (2 at 2.53, 4 at 2.58 and 2 at 2.62 Å), 4 V (2 at 2.93 and 2 at 2.97 Å) and 2 Nb at 2.98 Å", "V3": "8 Fe (2 at 2.52, 2 at 2.54 and 4 at 2.55 Å) and 6 V (4 at 2.96 and 2 at 2.97 Å)", "Fe1": "6 V (2 at 2.53, 2 at 2.54 and 2 at 2.62 Å), 2 Nb at 2.60 Å and 5 Fe (1 at 2.85 and 4 at 3.00 Å)", "Fe2": "7 V at 2.52 to 2.59 Å, 1 Nb at 2.62 Å and 6 Fe at 2.90 to 3.03 Å"}, "lowest_mixture_of_other_formulas": [{"formula": "VFe2", "space_group": "I4/mmm", "share_of_atoms": 0.75, "formation_energy_eV_per_atom": -0.127, "structure_is_by_analogy": true}, {"formula": "NbV2", "space_group": "P6_3/mmc", "share_of_atoms": 0.25, "formation_energy_eV_per_atom": -0.063, "structure_is_by_analogy": true}], "energy_above_that_mixture_meV_per_atom": 92}, "structure": {"cell": {"a": 4.187, "b": 12.592, "c": 5.942}, "sites": [["Nb", "2a", 0, 0, 0], ["V", "2d", 0, 0, 0.5], ["V", "4i", 0, 0.3317, 0], ["V", "4j", 0, 0.3333, 0.5], ["Fe", "4l", 0, 0.5, 0.2601], ["Fe", "8n", 0, 0.1703, 0.2546]], "relaxed_in": "r²SCAN", "before_relaxation": {"source": "a calculated one from the Alexandria database", "space_group": "Cmmm", "cell": {"a": 3.966, "b": 11.856, "c": 6.247}, "sites": [["Nb", "2a", 0, 0, 0], ["V", "2d", 0, 0, 0.5], ["V", "4i", 0, 0.3233, 0], ["V", "4j", 0, 0.3336, 0.5], ["Fe", "4l", 0, 0.5, 0.2744], ["Fe", "8n", 0, 0.1684, 0.2765]]}}, "run_times": {"relaxation_and_ground_state": ["The learned potential PET-OMat, first guess at the structure, which DFT may not use (12 atoms): 8 s on 4 vCPUs (AMD EPYC).", "r²SCAN single point, 2 runs (12 atoms, spin-polarised): 45 s (72 k-points) and 69 s (200 k-points, light settings) on 4 vCPUs (AMD EPYC).", "r²SCAN relaxation, 4 runs (12 atoms, spin-polarised): from 14 s (270 k-points, 4 steps) to 33 s (270 k-points, 6 steps) on 16 vCPUs, summing to 1.7 min.", "r²SCAN single point, 39 runs (12 atoms, light settings): from 7 s (192 k-points) to 37 s (192 k-points, spin-polarised) on 4 vCPUs (AMD EPYC), summing to 15 min.", "r²SCAN single point, 43 runs (spin-polarised): from 10 s (24 atoms, 96 k-points, light settings) to 27 s (12 atoms, 200 k-points, light settings) on 16 vCPUs, summing to 12 min.", "r²SCAN single point with band energies (12 atoms, 560 k-points, bands at 244 k-points, spin-polarised): 32 s on 16 vCPUs (AMD EPYC).", "Together these used 4.9 vCPU-hours."]}}